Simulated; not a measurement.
{"property": "XPS core-level shifts at a defect", "host": "rutile SnO₂", "formula": "SnO2", "space_group": "P4_2/mnm", "defect": "Zr on a site of Sn", "symbol": "Zr_Sn(0)", "charge": 0, "series": ["Core-level shifts of the host's atoms around a guest on a site of Sn in rutile SnO₂"], "method": "Every value is calculated by DFT, and not measured, in the plane-wave PAW program VASP 6.6.1. The cell has 120 sites, on a lattice from r²SCAN in our DFT code, with one mean-value k-point, a cutoff of 410 eV and the PAW files O, Sn_d and Zr_sv. The start is the lowest state of this charge in an earlier search of many sites, shapes and spins, in r²SCAN and HSE06. Its relaxation is in the meta-GGA r²SCAN, as a closed shell. That state's bonds, charges and core levels are used to choose at most three atoms, within 5.5 Å of the defect. On that structure, r²SCAN, the screened hybrid HSE06 and the GGA PBEsol give each one's binding energy as the difference of two total energies (ΔSCF), without and with a whole core hole. Its electron leaves the cell, the valence electrons relax, and the atoms and the other core electrons are held. The hole has no spin, and there is no spin–orbit coupling. Such an energy holds a constant of the PAW file, so only its shift is given, from a reference in the same supercell. Our own code aligns each cell with the perfect one by its far atoms' core levels, and takes out the potential of a charged defect's images, as Kumagai and Oba's point charges (Phys. Rev. B 89, 195205) in the crystal's calculated static permittivity. Bader charges are from critic2, with the smooth valence density summed in the whole density's basins, so they can differ from all-electron ones. The warm-ups start from neutral atoms' density, which in a charged cell draws a harmless warning from VASP's mixer (BRMIX).", "definitions": "A positive shift is to a higher binding energy. It's that between two peaks of one sample, with one Fermi level, in the limit of few defects. A defect that moves the Fermi level also moves all the peaks together, which isn't counted. A charged defect's own potential is counted, with no screening by free carriers or by a nearby defect of the other sign. The initial-state part is from the Kohn–Sham core level in the ground state, and the screening part is the rest, which is negative where the electrons screen the hole better than at the reference. The final state is the one that an SCF with a closed shell reached, and there are no satellites, widths or intensities. Few atoms lie beside a dilute defect, so a shift doesn't show that its peak could be seen. A small v is a vacancy.", "lab_check": "This method missed its lab check, whose mark was a mean miss of 25%. On 36 shifts of a host's atom with one or two known bonds changed, r²SCAN's mean miss was 0.63 eV, or 56% of the measured shifts' mean size (59% in HSE06 and 52% in PBEsol). Of the 34 that were measured at 0.3 eV or more, it gave 33 the right sign and 1 almost no shift, but it gave the smaller shift of Si–H in silicon the wrong sign. All are lines of O, C, Si, Ge or As, so no metal's line was checked, and none was measured at a lone defect in a bulk crystal. They are of the same bond at a surface, at an interface or in a film, where its strain, screening and charge differ. Our shift was too large in 13 of the 14 where our defect was charged (mostly O–H), and too small in 15 of the 22 where it was neutral. On 6 shifts between two forms of a guest, mostly in heavily doped or implanted samples, r²SCAN's mean miss was 2.55 eV (89%), with every sign right. Most of that miss is from two shifts in SiO₂ between forms of opposite charge, which it made about 2.5 times too large.", "known_error": "In our tests in r²SCAN, a cell about twice as large moved 35 shifts at 16 charged defects by a mean 0.02 eV (1.5% of their mean size) and at most 0.08, and 12 shifts at 6 neutral ones by a mean 0.04 eV (6%) and at most 0.15, at a deep defect in silicon. A cutoff of 600 eV with harder PAW files for the light elements moved 20 shifts by a mean 0.01 eV (0.7%). Like atoms' core levels in the perfect cells differ by up to 0.04 eV, and mostly by under 0.01, so a shift of under 0.1 eV means little. Searching 47 defects again, with three times the random moves, found a state that was over 0.1 eV lower at 5 of their 154 stable charges (3%), all in oxides.", "notes": ["Zr's own line isn't given, as this defect is the reference for Zr's other forms in this crystal."], "lines": [{"line": "O 1s", "atom": "O6", "which": "the O whose bonds the defect changes most, or one of several such, which is on or near a site of its own, 2.1 Å from the nearest part of the defect", "neighbours_in_r²SCAN": "2 Sn at 2.05 to 2.07 Å and 1 Zr at 2.09 Å", "Bader_charge_in_r²SCAN_e": -1.31, "against": "the line of O in the perfect crystal", "shift_eV": {"r²SCAN": -0.19, "HSE06": -0.18, "PBEsol": -0.17}, "agreement_between_methods": "The three methods agree on the sign. They span 0.02 eV, or 11% of their mean size.", "parts_in_r²SCAN_eV": {"initial_state": -0.2, "screening": 0.01}, "alignment_and_images_included_in_r²SCAN_eV": -0.01, "reference_sites_in_r²SCAN": [{"neighbours": "3 Sn at 2.06 to 2.07 Å", "Bader_charge_e": -1.29}]}, {"line": "Sn 3d", "atom": "Sn15", "which": "of the Sn at and around the defect, the one with the largest initial-state shift, which is on or near a site of its own, 3.7 Å from the nearest part of the defect", "neighbours_in_r²SCAN": "6 O at 2.05 to 2.07 Å", "Bader_charge_in_r²SCAN_e": 2.58, "against": "the line of Sn in the perfect crystal", "shift_eV": {"r²SCAN": -0.01, "HSE06": -0.01, "PBEsol": -0.01}, "agreement_between_methods": "The three methods agree that it's within 0.1 eV of zero. They span 0.00 eV.", "parts_in_r²SCAN_eV": {"initial_state": -0.01, "screening": 0.0}, "alignment_and_images_included_in_r²SCAN_eV": -0.01, "reference_sites_in_r²SCAN": [{"neighbours": "6 O at 2.06 to 2.07 Å", "Bader_charge_e": 2.58}]}], "structure_in_r²SCAN": {"shape": "One Zr lies on a 6-fold site of Sn, with 6 O at 2.09 Å.", "largest_force_eV_per_Å": 0.01, "triplet_above_the_closed_shell_at_this_structure_and_k_point_eV": 2.71, "nearest_and_most_shifted_atoms": {"columns": "atom, x, y and z (Å from the defect's middle), Bader charge (e), and initial-state shift (eV; O 1s and Sn 3d) from its own site in the perfect crystal, or for one of the defect's own atoms from its reference", "rows": ["Zr1 0.000 0.000 0.000 +2.71 –", "O2 1.476 1.476 0.000 -1.30 -0.16", "O3 -1.476 -1.476 0.001 -1.30 -0.16", "O4 0.934 -0.933 -1.625 -1.31 -0.19", "O5 -0.934 0.933 -1.626 -1.31 -0.19", "O6 -0.933 0.933 1.626 -1.31 -0.20", "O7 0.934 -0.933 1.626 -1.31 -0.19", "Sn8 0.000 0.000 -3.215 +2.58 -0.01", "Sn9 0.000 0.000 3.215 +2.58 -0.01", "O10 -1.451 3.296 0.000 -1.29 +0.00", "O11 1.451 -3.296 0.000 -1.29 +0.00", "O12 -3.297 1.449 0.001 -1.29 +0.01", "O13 3.298 -1.449 0.001 -1.29 +0.01", "Sn14 -2.385 2.383 -1.606 +2.58 -0.01", "Sn15 -2.385 2.383 1.607 +2.58 -0.01", "Sn16 2.385 -2.382 1.607 +2.58 -0.01", "O17 -3.318 -3.322 0.000 -1.29 -0.03", "O18 3.318 3.322 0.001 -1.29 -0.02"]}, "primitive_cell_Å": ["0.0000 0.0000 3.2007", "4.7596 0.0000 0.0000", "0.0000 4.7596 0.0000"], "supercell_matrix": [[-2, 2, -1], [2, -1, -2], [-2, -2, 1]], "nearest_image_Å": 12.4}, "run_times": ["r²SCAN relaxation in VASP, with core levels and a triplet's single point (120 atoms): 505 s on 16 vCPUs (AMD EPYC).", "r²SCAN relaxation of the perfect cell in VASP, with core levels (120 atoms): 275 s on 16 vCPUs (AMD EPYC).", "r²SCAN single point in VASP, and its Bader charges in critic2, 2 runs (120 atoms): 169 to 177 s each on 16 vCPUs (AMD EPYC).", "r²SCAN single points without a core hole and with each, in VASP, from a semilocal warm-up, 3 runs (120 atoms): 376 to 536 s each on 16 vCPUs (AMD EPYC, Intel Xeon).", "HSE06 single point without a core hole, in VASP, from a semilocal warm-up, 2 runs (120 atoms): 693 to 736 s each on 16 vCPUs (AMD EPYC).", "HSE06 single point with a core hole, in VASP, from a semilocal warm-up, 4 runs (120 atoms): 744 to 1,626 s each on 16 vCPUs (AMD EPYC).", "PBEsol single points without a core hole and with each, in VASP, from a semilocal warm-up, 3 runs (120 atoms): 220 to 293 s each on 16 vCPUs (AMD EPYC).", "PBEsol single point without a core hole, in VASP, from a semilocal warm-up (120 atoms): 95 s on 16 vCPUs (Intel Xeon)."]}